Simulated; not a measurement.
{"formula": "FrNiAsO4", "space_group": "R-3", "property": "refractive index and optical absorption", "method": {"name": "r²SCAN+U by independent particles, moved to HSE06's gap, without excitons, local fields, phonons or spin–orbit coupling", "program": "dft", "known_error": "We have no test on magnets, and in our tests on 54 other crystals with direct gaps over 1.2 eV, it missed the refractive index measured below the gap by 3% on average."}, "notes": ["In a magnet one shift for all transitions is crude, and those within an ion's own shell, which colour many such crystals, are missing.", "The onsets share the error of HSE06's gap. In our tests on 44 magnetic insulators of 3d metals, HSE06 missed the measured gap, mostly an edge of absorption, by 0.7 eV on average, and was usually too wide.", "The remaining notes are on the crystal's structure and ground state.", "Nearly all the compounds of Fr from which the hull is built are copies of like elements' compounds, so a missing competing phase is likelier than usual.", "In our tests on oxides of divalent Mn or Ni, the gap in r²SCAN with a U was mostly too narrow, by up to 1.8 eV.", "r²SCAN+U can choose the wrong magnetic order, or give one to a crystal that really has none."], "caution": "Some of these results are doubtful; see the notes after them.", "structure": {"cell": {"a": 5.067, "c": 32.423}, "sites": [["Fr", "6c", 0, 0, 0.2116], ["Ni", "6c", 0, 0, 0.3343], ["As", "6c", 0, 0, 0.0524], ["O", "6c", 0, 0, 0.1041], ["O", "18f", 0.0042, 0.3246, 0.9637]], "relaxed_in": "r²SCAN+U (U = 2.4 eV on Ni)", "starting_structure": "a guess, made by putting other elements into another crystal's structure, with its cell estimated from like compounds, by learned potentials and a fit to DFT's volumes"}, "values": {"refractive_index_at_long_wavelengths": 1.77, "electronic_permittivity": 3.13, "refractive_index_at_589_nm": 1.8, "refractive_index_at_589_nm_by_polarisation": {"across c": 1.8, "along c": 1.78}, "birefringence_at_long_wavelengths": 0.022, "birefringence_at_589_nm": 0.025, "abbe_number": 41, "onset_of_direct_absorption_at_1_per_μm_eV": 5.22, "onset_above_band_gap_eV": 0.78, "onset_of_direct_absorption_at_10_per_μm_eV": 5.47, "direct_absorption_at_589_nm_per_μm": 0, "efficiency_of_an_ideal_solar_cell_0.5_μm_thick_by_direct_absorption_percent": 0.0}, "ground_state": {"method": "r²SCAN+U", "program": "dft", "energy_above_hull_meV_per_atom": 0, "magnetic_order": "antiferromagnetic"}, "notes_on_the_results": {"notes": ["Every transition is moved up by 0.95 eV, which makes the least direct gap 4.45 eV, as in HSE06. That is also its band gap, to within 0.02 eV.", "The transition across r²SCAN+U's least direct gap is forbidden or nearly so: its Kane energy 2|p|²/m is under 0.01 eV. The first transition at that point whose mean Kane energy is 1 eV or more lies 1.05 eV higher.", "Direct absorption that is under 1 per μm, but can still matter in a thick piece, begins at the least direct gap of 4.45 eV.", "Some polarisation reaches 1 per μm at 5.17 eV, and at 5.33 eV all of them do, a spread of 0.16 eV. By axis, it is first reached at 5.20 eV across c and 5.32 eV along c.", "Up to 11 eV, the mean ε₂, smoothed by 0.1 eV, has a peak of 2.1 at 6.9 eV.", "The order of its spins splits polarisations that the given structure makes alike, so the spread of the onsets is unsure, and the birefringence may owe something to that order."]}, "run_times": {"this_property": ["HSE06 single point with band energies (28 atoms, 12 k-points, bands at 1 k-point, spin-polarised): 61 s on 32 vCPUs (Intel Xeon).", "r²SCAN+U single point with independent-particle optics, 2 runs (28 atoms, 100 k-points, spin-polarised): 3.7 min (1 k-point for the optics, 73 empty bands) and 78 min (117 empty bands, k·p interpolation between the k-points) on 16 vCPUs (Intel Xeon).", "Together these used 22 vCPU-hours."]}}